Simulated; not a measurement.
{"formula": "NiPd4Cu4", "space_group": "I4/mmm", "property": "magnetocrystalline anisotropy and orbital moments", "method": {"name": "r²SCAN with spin–orbit coupling, in the projected form, by second variation, summed by tetrahedra", "program": "dft", "known_error": "On 20 ferromagnetic metals in our tests, given their measured structures and orders, it had the measured easy direction for 16 and the anisotropy constant within a factor of two for 10, but another order can reverse its sign. r²SCAN has no unique form for spins that can tilt. On 60 random magnets with small cells, in the DFT code but with smearing, older PAW data and coarser k-meshes, the spin–orbit part in its multicollinear form, which we trust less, differed from the projected form's by a median of 21%, and had the other sign for 6. In the projected form, second variation came within 10% of self-consistent runs for 56 of the 58 of those that had both."}, "notes": ["The anisotropy is for 0 K, and includes the dipolar energy. We haven't tested the orbital moments against measurements.", "The remaining notes are on the crystal's structure and ground state.", "r²SCAN can give a metal moments that are too large, or that the real one lacks, and can choose the wrong order."], "structure": {"cell": {"a": 7.841, "c": 3.813}, "sites": [["Ni", "2a", 0, 0, 0], ["Pd", "8i", 0.3205, 0, 0], ["Cu", "8h", 0.3374, 0.3374, 0]], "relaxed_in": "r²SCAN", "starting_structure": "a calculated one from the Alexandria database"}, "values": {"anisotropy_constant_MJ_per_m3": -0.14, "anisotropy_energy_meV_per_magnetic_atom": -0.1, "easy_plane_at_right_angles_to": "c", "direction_is_clear_of_the_k_point_error": true, "orbital_moments_μB": {"spins along c": {"Ni": 0.07, "Pd": 0.002}, "spins along a": {"Ni": 0.076, "Pd": -0.001}}}, "ground_state": {"method": "r²SCAN", "program": "dft", "energy_above_hull_meV_per_atom": 44, "magnetic_order": "antiferromagnetic"}, "notes_on_the_results": {"notes": ["In the calculated order, spins are parallel out to 3.81 Å, and opposed in all of the Ni–Ni pairs at 5.86 Å and in none at 7.63 Å. The real crystal's pattern can be another.", "Spin–orbit coupling is added to the collinear state by second variation. In r²SCAN the spin moments within atomic spheres are Ni ±0.95 μB.", "The spins lie in the plane at right angles to c. Along c they cost 0.105 meV per magnetic atom more, so K = −0.143 MJ/m³, to within about 0.012 from the k-points and how they are summed.", "In meV per magnetic atom, the energy along a less that along c is made of −0.125 from spin–orbit coupling in second variation with smearing, +0.017 from removing the smearing and +0.003 from the dipolar fields between the atoms (without a sample's shape). Half the change in each element's spin–orbit energy is Ni −0.240, Pd +0.107, Cu +0.011. That splits what two elements cause together equally between them, and would add up to the first part if second order were exact.", "Orbital moments are means over a site's atoms, projected on orthogonalised (Löwdin) atomic orbitals, in second variation, and positive where parallel to the atom's spin.", "The dipolar part is summed over the spin density of the run without spin–orbit coupling. It leaves out each atom's field on itself, taking an atom to be all the points that lie nearest to it.", "In its projected form, r²SCAN sees the spin density only along the direction that is being tested, so a tilt of the spins away from that direction has no exchange field.", "The finest k-mesh has 2,000 points. The directions' energies are summed on it by tetrahedra, which have no smearing but converge more slowly with the k-mesh. The density, the spin and orbital moments and the elements' shares have a Gaussian smearing of 0.1 eV. The PAW data and the cutoff, of 528 eV, are the defaults of the DFT code."]}, "run_times": {"this_property": ["r²SCAN single point (18 atoms, 250 k-points, spin-polarised): 54 s on 8 vCPUs (Intel Xeon).", "NumPy and SciPy, dipolar sum over the spin density: 11 s on 8 vCPUs (Intel Xeon).", "r²SCAN single point with force-theorem magnetic anisotropy, continued from the converged state (18 atoms, 250 k-points, 2,000-point k-mesh for the non-self-consistent bands, spin-polarised): 14 min on 8 vCPUs (Intel Xeon).", "Together these used 2.0 vCPU-hours."]}}